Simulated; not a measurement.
{"material": "amorphous SiO₂/largely crystalline HfO₂ with an oxide layer of 75% Na and 25% Dy", "family": "dipole layers between amorphous silica and largely crystalline hafnia", "design": {"dopant": "Na", "codopant": "Dy", "share": 25}, "added_cations_1e14_per_cm2": {"Dy": 1.81, "Na": 5.44}, "method": "Learned potentials made this structure. NEP89 quenched the two films, and PET-MAD relaxed them, and then, with every mass set to 25 u, melted the middle of the stack at 5000 K, held it at 3200 K for 4.5 ps, cooled it to 1400 K in 9 ps and then to 100 K, and relaxed it. r²SCAN in our DFT code at 500 eV (PAW, Γ point, dipole correction) then relaxed it for up to 12 steps, towards 0.12 eV/Å. Atoms tagged 0 stayed where the potentials put them, and those tagged 2 moved as one body. The undoped stacks' and crystalline oxides' values were calculated beforehand in our DFT code, with the same PAW files. A threshold shift is the vacuum step of a blank, which is the same stack with a layer of HfO₂, less this stack's. The learned potential is poor for open 4f shells, so it melted Y in place of Dy, and only the DFT relaxation tells the two apart. There Dy is trivalent, with its 4f electrons held in the core, so their levels are left out of the gap.", "check_against_measurements": "This method missed its check: for six elements, differences between mean shifts were 0.32 V off, where 0.25 was allowed and predicting no change gives 0.44. That supports a large change's direction, and not its size. The other quantities are unchecked. Measured with Dy alone, in other stacks: about −0.25 V from a 1 nm cap, of which an unknown share reached the interface (Van Elshocht et al., Journal of Vacuum Science and Technology B 27, 209, 2009). No measured shift was compared for Na.", "limits": "There is no silicon channel, gate metal or fixed charge, and the layer was put at the interface by hand. The potentials have no explicit long-range electrostatics. PET-MAD's energies favour large dipoles more than r²SCAN's do, so it probably exaggerates differences between layers. The slab's free faces can set its gap. The melt's height is fixed by an assumed volume for each oxide, which the added thickness mostly repeats.", "note": "This is one small glass. Its step scatters from glass to glass by 0.6 to 1.2 V, depending on the layer, so only the mean of many is a prediction. A state's shares are as our DFT code divides it among the atoms, and another division would give other shares.", "caution": "Some of these results are doubtful; see the notes after them.", "zero_of_the_shifts": "The blank only adds HfO₂ to HfO₂, which should shift nothing, yet its vacuum step lies 0.26 ± 0.05 V from that of the stack with no layer, for an unknown cause. So the zero of these shifts is unsure by about that much, and those from the blank were mostly more negative than the measured ones.", "threshold_shift_of_all_cells_V": {"mean": -1.34, "standard_error": 0.082, "cells": 127, "mean_from_the_stack_with_no_layer": -1.087}, "r2SCAN": {"vacuum_step_hafnia_less_silica_eV": 0.552, "slab_gap_eV": 3.246, "highest_filled_state_shares": {"O": 0.93, "Si": 0.0, "Hf": 0.06, "Na": 0.0, "Dy": 0.0}, "lowest_empty_state_shares": {"O": 0.6, "Si": 0.37, "Hf": 0.0, "Na": 0.03, "Dy": 0.0}, "threshold_shift_V": -1.818, "largest_force_left_eV_per_angstrom": 0.095, "dopants": {"Dy": {"effective_coordination_number": 5.72, "oxygen_bond_angstrom": 2.279, "share_of_its_oxygens_on_Si": 0.42, "share_of_its_oxygens_on_Hf": 0.67}, "Na": {"effective_coordination_number": 4.44, "oxygen_bond_angstrom": 2.385, "share_of_its_oxygens_on_Si": 0.43, "share_of_its_oxygens_on_Hf": 0.74}}, "Si_O_Si_bridges": 44, "oxygens_on_one_Si": 9, "O_O_bonds": 0}, "structure_from_the_learned_potentials": {"cell_angstrom": [10.5, 10.5, 28.0], "elements": "O O Si O O O O O O Si Si O Si Si Si O O O Si O O O Si O O O Si Si O O Si O O O Si O Si O O Si O O O O O Si O Si O Si Si O O Si Si Si O O O O O Si O O O O Si Si O O O O Hf O O Hf Hf O O Hf O O O Hf O O O O O O O O O Hf O O O Hf Hf O O Hf O Hf O O Hf O Hf O Hf O O O Hf O Hf Hf O O O O O Hf Hf O Hf Hf Hf Hf O O O O O O Hf O O O O Hf O O O O O Na Na Na Dy O Na Na O O Dy Na", "tags": "01111011100000101111101111100001011011100010001001100011011011101101010121122121111122211211222211222111122221212111122222112112111111221122222211111111111111", "positions_angstrom": [[4.499, 5.243, 7.881], [2.062, 2.567, 9.422], [6.106, 3.48, 13.432], [6.472, 7.141, 12.9], [2.727, 7.835, 11.602], [5.368, 9.921, 7.71], [6.921, 2.247, 14.07], [9.042, 0.374, 10.05], [10.313, 6.313, 10.264], [0.792, 3.009, 8.531], [7.914, 2.068, 6.257], [8.447, 5.785, 8.39], [2.76, 0.124, 5.516], [0.438, 2.083, 5.746], [8.791, 6.633, 9.729], [2.792, 8.955, 5.103], [1.163, 4.302, 11.072], [8.858, 8.269, 9.496], [0.19, 5.44, 11.616], [7.776, 6.317, 10.93], [10.123, 9.086, 11.662], [0.823, 3.657, 5.362], [4.075, 8.12, 10.702], [5.989, 1.426, 9.678], [6.365, 9.778, 13.888], [7.927, 2.619, 10.94], [1.139, 1.85, 12.788], [3.788, 9.513, 7.904], [1.086, 4.467, 7.812], [6.609, 2.054, 5.252], [2.963, 7.455, 5.934], [4.71, 6.745, 10.06], [4.731, 3.863, 5.626], [5.578, 2.972, 11.95], [4.752, 5.172, 9.498], [4.02, 1.155, 5.098], [2.439, 3.391, 10.765], [1.02, 6.287, 12.676], [7.519, 9.281, 11.581], [8.201, 5.135, 6.933], [9.337, 1.757, 5.504], [6.716, 5.608, 6.364], [10.391, 1.951, 11.703], [8.079, 3.522, 6.961], [2.84, 0.066, 7.136], [6.01, 0.874, 8.126], [6.071, 4.206, 9.712], [5.057, 2.26, 5.784], [9.622, 5.495, 6.163], [9.321, 1.915, 10.502], [6.363, 2.805, 10.531], [3.342, 8.028, 7.411], [1.396, 0.926, 5.056], [5.08, 5.308, 6.352], [2.176, 7.298, 13.104], [7.878, 6.14, 12.585], [7.493, 1.018, 7.447], [2.539, 2.308, 11.982], [5.0, 4.091, 14.418], [1.676, 6.366, 5.951], [3.638, 4.394, 10.388], [6.394, 8.747, 12.641], [9.894, 2.864, 9.319], [4.261, 6.503, 5.553], [3.562, 9.208, 9.539], [7.203, 4.734, 13.277], [0.707, 5.04, 6.3], [8.849, 9.395, 10.71], [0.707, 1.94, 7.328], [0.785, 2.841, 13.984], [5.08, 1.998, 7.397], [4.996, 8.948, 11.749], [9.049, 4.714, 21.405], [0.024, 2.769, 17.987], [3.35, 6.598, 13.923], [3.798, 2.127, 22.51], [7.298, 2.128, 22.512], [5.636, 7.486, 15.725], [5.547, 6.076, 22.885], [4.626, 5.906, 15.22], [2.011, 10.156, 19.392], [8.703, 2.05, 15.932], [9.097, 5.19, 18.973], [9.204, 9.082, 17.629], [0.294, 8.851, 21.129], [9.05, 3.272, 22.934], [3.797, 8.85, 21.126], [5.228, 1.75, 18.259], [9.442, 4.658, 15.572], [3.802, 6.128, 20.926], [10.253, 7.262, 16.936], [5.31, 7.336, 18.607], [7.292, 8.849, 21.127], [9.042, 9.963, 21.412], [7.296, 6.13, 20.926], [9.043, 0.828, 22.884], [8.866, 7.068, 13.507], [0.317, 6.573, 18.82], [5.545, 9.966, 21.415], [7.302, 3.6, 21.118], [2.047, 3.269, 22.928], [0.566, 0.974, 18.738], [0.281, 10.261, 17.174], [7.75, 0.464, 15.016], [7.24, 5.163, 16.983], [0.298, 6.13, 20.925], [5.55, 4.716, 21.403], [5.546, 0.831, 22.891], [0.294, 7.373, 22.515], [5.627, 9.942, 19.259], [3.796, 7.374, 22.515], [3.773, 5.344, 16.884], [9.042, 8.518, 22.939], [5.512, 4.94, 19.299], [8.906, 3.65, 17.305], [1.984, 4.963, 19.288], [7.103, 6.115, 18.751], [0.296, 2.127, 22.509], [2.046, 6.074, 22.881], [3.8, 3.598, 21.116], [2.046, 0.828, 22.882], [0.294, 0.879, 20.925], [9.554, 7.992, 19.262], [7.024, 0.994, 18.802], [7.292, 7.374, 22.516], [1.506, 8.419, 14.044], [10.248, 9.417, 13.649], [2.046, 9.961, 21.41], [5.716, 8.766, 17.305], [3.626, 6.125, 18.817], [7.232, 10.312, 17.017], [9.008, 0.083, 19.116], [7.598, 2.798, 18.465], [2.326, 1.625, 17.812], [3.804, 0.879, 20.928], [2.046, 8.517, 22.938], [3.744, 0.493, 18.605], [1.344, 0.348, 13.351], [7.293, 0.88, 20.928], [0.298, 3.599, 21.114], [5.543, 8.521, 22.944], [2.05, 4.713, 21.403], [9.046, 6.076, 22.883], [5.548, 3.274, 22.93], [7.599, 7.744, 17.523], [3.993, 9.721, 17.057], [2.154, 7.397, 18.486], [1.077, 8.288, 10.012], [1.924, 8.689, 16.672], [2.053, 3.731, 17.441], [9.132, 3.251, 13.969], [9.357, 4.883, 12.291], [5.575, 3.646, 17.419], [0.8, 1.481, 15.798], [9.195, 0.637, 13.674], [8.99, 9.179, 15.318], [8.538, 6.659, 15.677], [3.67, 10.389, 13.231]]}, "structure_after_r2SCAN": {"cell_angstrom": [10.5, 10.5, 28.0], "elements": "O O Si O O O O O O Si Si O Si Si Si O O O Si O O O Si O O O Si Si O O Si O O O Si O Si O O Si O O O O O Si O Si O Si Si O O Si Si Si O O O O O Si O O O O Si Si O O O O Hf O O Hf Hf O O Hf O O O Hf O O O O O O O O O Hf O O O Hf Hf O O Hf O Hf O O Hf O Hf O Hf O O O Hf O Hf Hf O O O O O Hf Hf O Hf Hf Hf Hf O O O O O O Hf O O O O Hf O O O O O Na Na Na Dy O Na Na O O Dy Na", "tags": "01111011100000101111101111100001011011100010001001100011011011101101010121122121111122211211222211222111122221212111122222112112111111221122222211111111111111", "positions_angstrom": [[4.499, 5.243, 7.881], [2.088, 2.539, 9.364], [6.121, 3.509, 13.322], [6.553, 7.178, 12.868], [2.654, 7.759, 11.438], [5.368, 9.921, 7.71], [6.968, 2.284, 13.919], [8.997, 0.408, 9.939], [10.325, 6.426, 10.197], [0.792, 3.009, 8.531], [7.914, 2.068, 6.257], [8.447, 5.785, 8.39], [2.76, 0.124, 5.516], [0.438, 2.083, 5.746], [8.796, 6.707, 9.662], [2.792, 8.955, 5.103], [1.137, 4.325, 10.838], [8.808, 8.323, 9.357], [0.207, 5.455, 11.479], [7.743, 6.386, 10.821], [10.107, 9.11, 11.495], [0.823, 3.657, 5.362], [4.048, 8.1, 10.66], [6.0, 1.426, 9.662], [6.333, 9.821, 13.771], [7.94, 2.63, 10.921], [1.179, 1.825, 12.706], [3.788, 9.513, 7.904], [1.086, 4.467, 7.812], [6.609, 2.054, 5.252], [2.963, 7.455, 5.934], [4.732, 6.747, 10.016], [4.731, 3.863, 5.626], [5.56, 3.002, 11.868], [4.773, 5.176, 9.488], [4.02, 1.155, 5.098], [2.443, 3.401, 10.696], [1.084, 6.144, 12.614], [7.456, 9.301, 11.434], [8.201, 5.135, 6.933], [9.337, 1.757, 5.504], [6.716, 5.608, 6.364], [10.447, 1.926, 11.588], [8.079, 3.522, 6.961], [2.84, 0.066, 7.136], [6.01, 0.874, 8.126], [6.096, 4.203, 9.653], [5.057, 2.26, 5.784], [9.622, 5.495, 6.163], [9.32, 1.918, 10.446], [6.38, 2.811, 10.489], [3.342, 8.028, 7.411], [1.396, 0.926, 5.056], [5.08, 5.308, 6.352], [2.191, 7.238, 12.962], [7.922, 6.173, 12.451], [7.493, 1.018, 7.447], [2.543, 2.358, 11.922], [5.01, 4.059, 14.321], [1.676, 6.366, 5.951], [3.652, 4.4, 10.353], [6.376, 8.769, 12.546], [9.866, 2.874, 9.259], [4.261, 6.503, 5.553], [3.566, 9.222, 9.516], [7.204, 4.778, 13.14], [0.707, 5.04, 6.3], [8.806, 9.43, 10.592], [0.707, 1.94, 7.328], [0.787, 2.866, 13.846], [5.08, 1.998, 7.397], [4.945, 8.875, 11.737], [8.998, 4.733, 21.103], [-0.007, 2.812, 17.755], [3.451, 6.62, 13.708], [3.747, 2.146, 22.208], [7.247, 2.147, 22.21], [5.57, 7.601, 15.473], [5.496, 6.095, 22.584], [4.698, 5.928, 15.039], [1.974, 10.199, 19.082], [8.818, 2.045, 15.666], [9.024, 5.198, 18.648], [9.161, 9.106, 17.388], [0.243, 8.869, 20.827], [8.999, 3.29, 22.632], [3.746, 8.868, 20.824], [5.148, 1.829, 18.126], [9.396, 4.701, 15.323], [3.75, 6.147, 20.625], [10.212, 7.276, 16.67], [5.25, 7.368, 18.323], [7.241, 8.867, 20.826], [8.991, 9.981, 21.11], [7.244, 6.148, 20.625], [8.992, 0.847, 22.583], [8.975, 7.124, 13.284], [0.278, 6.587, 18.545], [5.494, 9.985, 21.113], [7.251, 3.618, 20.817], [1.996, 3.288, 22.626], [0.51, 0.999, 18.466], [0.24, 10.266, 16.911], [7.778, 0.498, 14.801], [7.113, 5.239, 16.641], [0.247, 6.149, 20.624], [5.499, 4.735, 21.102], [5.495, 0.85, 22.589], [0.243, 7.392, 22.213], [5.563, 9.958, 18.933], [3.745, 7.393, 22.213], [3.725, 5.39, 16.616], [8.991, 8.536, 22.638], [5.456, 4.961, 18.991], [8.901, 3.686, 17.041], [1.93, 4.984, 18.972], [7.019, 6.136, 18.451], [0.245, 2.145, 22.207], [1.994, 6.093, 22.58], [3.749, 3.617, 20.815], [1.995, 0.846, 22.58], [0.243, 0.898, 20.624], [9.491, 7.992, 18.992], [6.959, 1.046, 18.542], [7.241, 7.392, 22.214], [1.524, 8.373, 13.888], [10.24, 9.382, 13.488], [1.994, 9.98, 21.108], [5.693, 8.828, 17.064], [3.571, 6.156, 18.543], [7.19, 10.38, 16.772], [8.968, 0.11, 18.848], [7.517, 2.816, 18.068], [2.272, 1.643, 17.464], [3.752, 0.898, 20.626], [1.994, 8.536, 22.636], [3.678, 0.534, 18.28], [1.336, 0.336, 13.31], [7.242, 0.898, 20.627], [0.247, 3.618, 20.813], [5.492, 8.539, 22.642], [1.998, 4.732, 21.102], [8.995, 6.095, 22.582], [5.497, 3.292, 22.628], [7.541, 7.791, 17.256], [3.977, 9.818, 16.644], [2.102, 7.436, 18.236], [1.084, 8.423, 9.905], [1.837, 8.674, 16.438], [2.008, 3.777, 17.071], [9.15, 3.263, 13.753], [9.342, 4.909, 12.1], [5.504, 3.65, 17.107], [0.78, 1.502, 15.602], [9.147, 0.571, 13.385], [8.962, 9.185, 15.118], [8.495, 6.705, 15.438], [3.758, 9.932, 14.194]]}, "notes_on_the_results": {"known_limit": "Where our DFT code holds a lanthanide's 4f shell in the core, it uses pslibrary's PAW files with an added f projector. That projector was set by agreement with VASP, so a repeat in VASP isn't wholly independent. "}, "run_times": ["melt and quench of 2 cells with the learned potential PET-MAD, 64 runs (158 atoms): 2,603 to 5,170 s each on 4 vCPUs (AMD EPYC, Intel Xeon).", "r²SCAN relaxation in our DFT code, 127 runs (158 atoms): 119 to 779 s each on 16 vCPUs (AMD EPYC, Intel Xeon).", "HSE06 single point in our DFT code, 4 runs (158 atoms): 431 to 1,361 s each on 16 vCPUs (AMD EPYC, Intel Xeon)."]}